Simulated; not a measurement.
{"series": "Exchange of Me in MMe2(OiPr) with HF, in the gas", "what_changes": "the central atom, M", "about": "These values are gathered from the members' own records, and the series may have further members that aren't given here. A pair of members is compared in the methods that have both. The methods disagree on it if two put it in opposite orders, each by more than any stated margin, and it's otherwise too close to tell if one is within that margin. Signs are counted likewise. A percentage is null where the mean size is within the margin. Agreement between methods doesn't show that they're right.", "quantities": [{"quantity": "the reaction's enthalpy at 298 K, in kJ/mol", "methods_and_checks": ["Single points, in Gaussian bases, on PBE0-D3(BJ) structures, with shared vibrational and spin–orbit terms. CCSD(T) is in a triple-zeta basis, with MP2's correction to quadruple zeta. A member may never have been made. The check that follows covers only the members that are marked as within it. On 30 measured exchange enthalpies (nearly all the mean, per ligand, of replacing all of a centre's halides, methyls or hydrides with HF or water), ωB97M-V is off by a mean of 5 kJ/mol (11%), and passes the marks that were set beforehand."], "members": [{"member": "AlMe2(OiPr)", "note": "It's within the check.", "ωB97M-V": -188.8, "PBE0-D3(BJ)": -182.0, "r²SCAN-D4": -194.7, "ωB97M(2)": -189.3, "CCSD(T)": -191.7}, {"member": "GaMe2(OiPr)", "note": "It's within the check.", "ωB97M-V": -106.0, "PBE0-D3(BJ)": -101.7, "r²SCAN-D4": -113.8, "ωB97M(2)": -107.6, "CCSD(T)": -101.7}, {"member": "InMe2(OiPr)", "ωB97M-V": -95.2, "PBE0-D3(BJ)": -90.6, "r²SCAN-D4": -105.5, "ωB97M(2)": -96.5, "CCSD(T)": -88.6}], "agreement": {"margin": 4.0, "all methods": {"on_each_member's_sign": {"agree": 3, "disagree": 0}, "on_each_pair's_order": {"agree": 3, "disagree": 0}}, "PBE0-D3(BJ) against ωB97M-V": {"on_each_member's_sign": {"agree": 3, "disagree": 0}, "on_each_pair's_order": {"agree": 3, "disagree": 0}, "mean_difference": 5.23, "mean_absolute_difference_as_percent_of_the_mean_size": 4.0, "mean_absolute_difference_in_changes_between_members_as_percent_of_their_mean_size": 2.7}, "r²SCAN-D4 against ωB97M-V": {"on_each_member's_sign": {"agree": 3, "disagree": 0}, "on_each_pair's_order": {"agree": 3, "disagree": 0}, "mean_difference": -8.0, "mean_absolute_difference_as_percent_of_the_mean_size": 6.2, "mean_absolute_difference_in_changes_between_members_as_percent_of_their_mean_size": 4.7}, "ωB97M(2) against ωB97M-V": {"on_each_member's_sign": {"agree": 3, "disagree": 0}, "on_each_pair's_order": {"agree": 3, "disagree": 0}, "mean_difference": -1.13, "mean_absolute_difference_as_percent_of_the_mean_size": 0.9, "mean_absolute_difference_in_changes_between_members_as_percent_of_their_mean_size": 1.2}, "CCSD(T) against ωB97M-V": {"on_each_member's_sign": {"agree": 3, "disagree": 0}, "on_each_pair's_order": {"agree": 3, "disagree": 0}, "mean_difference": 2.67, "mean_absolute_difference_as_percent_of_the_mean_size": 3.5, "mean_absolute_difference_in_changes_between_members_as_percent_of_their_mean_size": 10.1}}}, {"quantity": "the saddle point's enthalpy over the separate reactants at 298 K, in kJ/mol", "methods_and_checks": ["Single points, in Gaussian bases, on PBE0-D3(BJ) structures, with shared vibrational and spin–orbit terms. CCSD(T) is in a triple-zeta basis, with MP2's correction to quadruple zeta. A member may never have been made. The check that follows covers only the members that are marked as within it. A check on 9 measured activation energies (of β-hydride elimination from alkyls of B, Al and Ga, and of the decay of SiH4, Si2H6 and GeH4) missed its marks, as only 5 gave a saddle in PBE0. With ωB97M-V added for such saddles, 9 of the same cases give one, and ωB97M-V is off by a mean of 10 kJ/mol (6.3%), and most on Si2H6, whose saddle lies under its products. Its changes between like molecules are 83% off, and too few are clear for a verdict. Any complex of the two reactants isn't calculated here. Where a Lewis acid meets a base such as NH3 or H2O, the barrier from their complex can be higher by 100 kJ/mol or more."], "members": [{"member": "AlMe2(OiPr)", "note": "The saddle lies below the separate reactants, which first bind to each other.", "ωB97M-V": -20.2, "PBE0-D3(BJ)": -24.7, "r²SCAN-D4": -33.9, "ωB97M(2)": -14.6, "CCSD(T)": -14.5}, {"member": "GaMe2(OiPr)", "ωB97M-V": 31.3, "PBE0-D3(BJ)": 25.3, "r²SCAN-D4": 12.5, "ωB97M(2)": 35.9, "CCSD(T)": 40.7}, {"member": "InMe2(OiPr)", "ωB97M-V": 20.6, "PBE0-D3(BJ)": 16.3, "r²SCAN-D4": 2.0, "ωB97M(2)": 24.9, "CCSD(T)": 31.1}], "agreement": {"margin": 4.0, "all methods": {"on_each_member's_sign": {"agree": 2, "disagree": 0, "too_close_to_tell": 1}, "on_each_pair's_order": {"agree": 3, "disagree": 0}}, "PBE0-D3(BJ) against ωB97M-V": {"on_each_member's_sign": {"agree": 3, "disagree": 0}, "on_each_pair's_order": {"agree": 3, "disagree": 0}, "mean_difference": -4.93, "mean_absolute_difference_as_percent_of_the_mean_size": 20.5, "mean_absolute_difference_in_changes_between_members_as_percent_of_their_mean_size": 3.3}, "r²SCAN-D4 against ωB97M-V": {"on_each_member's_sign": {"agree": 2, "disagree": 0, "too_close_to_tell": 1}, "on_each_pair's_order": {"agree": 3, "disagree": 0}, "mean_difference": -17.0, "mean_absolute_difference_as_percent_of_the_mean_size": 70.9, "mean_absolute_difference_in_changes_between_members_as_percent_of_their_mean_size": 9.9}, "ωB97M(2) against ωB97M-V": {"on_each_member's_sign": {"agree": 3, "disagree": 0}, "on_each_pair's_order": {"agree": 3, "disagree": 0}, "mean_difference": 4.83, "mean_absolute_difference_as_percent_of_the_mean_size": 20.1, "mean_absolute_difference_in_changes_between_members_as_percent_of_their_mean_size": 2.5}, "CCSD(T) against ωB97M-V": {"on_each_member's_sign": {"agree": 3, "disagree": 0}, "on_each_pair's_order": {"agree": 3, "disagree": 0}, "mean_difference": 8.53, "mean_absolute_difference_as_percent_of_the_mean_size": 35.5, "mean_absolute_difference_in_changes_between_members_as_percent_of_their_mean_size": 9.3}}}]}